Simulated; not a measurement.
{"formula": "Ac2MnCrO6", "space_group": "Cmmm", "property": "Bader charges", "method": {"name": "r²SCAN+U (U = 1.7 eV on Mn and 1 eV on Cr), with Bader's analysis of the density", "program": "our DFT code", "known_error": "In our tests on over 100 crystals, our DFT code's and VASP's mean charges of an element differed by 0.01 e in the median, and by about 0.3 e at most, in perchlorates, where our DFT code's match a calculation with all the electrons."}, "notes": ["Sites are numbered by element in the order of the structure's list, and are given only where an element's atoms differ by 0.05 e or more.", "A Bader charge is not an oxidation state: in a salt it's usually smaller, and in an alloy it also counts how the atoms share the space.", "Our own script averages the atoms' charges, and gives any maximum of the density on a bond between two like atoms of a non-metal or metalloid to those atoms.", "Electrons between the atoms, as in an electride, count as an atom's unless the density has a maximum there.", "The values leave out spin–orbit coupling.", "The remaining notes are on the crystal's structure and ground state.", "r²SCAN+U can choose the wrong magnetic order, or give one to a crystal that really has none.", "With a U, an order of the d orbitals can distort a crystal far more than it really does."], "caution": "The crystal's structure or ground state is in some doubt; see the notes after the results.", "structure": {"cell": {"a": 7.743, "b": 8.127, "c": 3.946}, "sites": [["Mn", "2a", 0, 0, 0], ["Cr", "2b", 0.5, 0, 0], ["Ac", "4f", 0.25, 0.25, 0.5], ["O", "2c", 0.5, 0, 0.5], ["O", "2d", 0, 0, 0.5], ["O", "4g", 0.245, 0, 0], ["O", "4i", 0, 0.2578, 0]], "relaxed_in": "r²SCAN+U (U = 1.7 eV on Mn and 1 eV on Cr)", "starting_structure": "a calculated one from the Alexandria database"}, "values": {"mean_charges_e": {"Mn": 1.82, "Cr": 1.84, "Ac": 2.28, "O": -1.37}, "charges_of_unlike_sites_e": {"O1": -1.38, "O2": -1.36, "O3": -1.35, "O4": -1.4}, "mean_basin_volumes_Å3": {"Mn": 7.2, "Cr": 7.2, "Ac": 19.9, "O": 11.7}}, "ground_state": {"method": "r²SCAN+U", "program": "our DFT code", "energy_above_hull_meV_per_atom": 32, "magnetic_order": "antiferromagnetic", "kind_of_order_is_decided_in_this_method": false}, "notes_on_the_results": {"notes": ["The remaining notes are on the crystal's structure and ground state.", "The crystal's relaxation began in space group P4/mmm with 10 atoms in the primitive cell, and didn't keep that symmetry.", "The magnetic order is undecided, since the lowest states are too close to rank with confidence.", "Against the structure on which the magnetic orders were first compared, the lowest one's relaxation strains the crystal by up to 2.4% and shifts atoms by up to 0.06 Å.", "The magnetic order is in doubt, since the runs that ranked the orders may have filled the orbitals differently.", "The crystal comes out as a metal with its U, which suits insulators: a U favours moments, and an order of charges or orbitals that would open a gap can be missed."]}, "run_times": {"this_property": ["Our DFT code, r²SCAN+U single point with Bader charges (20 atoms, 512 k-points, spin-polarised): 87 s on 16 vCPUs (Intel Xeon)."]}}